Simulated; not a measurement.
{"formula": "CdP2", "space_group": "P4_32_12", "property": "point defect", "of": {"defect": "P vacancy", "site": ["P", "8b", 0.0202, 0.0231, 0.626]}, "method": {"name": "DD-RSH-CAM supercell at one k-point, with the atoms held where r²SCAN left them after a search in PBEsol, and corrected for its size", "program": "VASP 6.6.1, with our DFT code for the band gap and the permittivities, and pydefect 0.10.1 for the correction", "known_error": "This sort of defect wasn't checked systematically, but donors' levels deeper than 0.1 eV were 0.4 eV from measured ones on average, and anion vacancies' 0.2 eV."}, "notes": ["The remaining notes are on the crystal's structure and ground state.", "The gap in r²SCAN is typically 20 to 30% too narrow, by our tests."], "caution": "Some of these results are doubtful; see the notes after them.", "values": {"host_band_gap_eV": 2.2, "stable_charges": [1, 0, -1], "further_charges_may_be_stable": true, "transition_levels": [{"charges": "+1/0", "above_valence_band_eV": 1.05, "below_conduction_band_eV": 1.15}, {"charges": "0/-1", "above_valence_band_eV": 1.16, "below_conduction_band_eV": 1.04}]}, "structure": {"cell": {"a": 5.317, "c": 19.838}, "sites": [["Cd", "8b", 0.1264, 0.3477, 0.2016], ["P", "8b", 0.0202, 0.0231, 0.626], ["P", "8b", 0.1925, 0.7147, 0.4348]], "relaxed_in": "r²SCAN", "starting_structure": "a calculated one from the Materials Project"}, "ground_state": {"method": "r²SCAN", "program": "our DFT code", "energy_above_hull_meV_per_atom": 0, "magnetic_order": "none"}, "notes_on_the_results": {"notes": ["Charges from +3 to −1 were calculated, in a supercell of 96 atoms whose images lie 10.6 Å apart. There, at one mean-value k-point, away from Γ, VASP relaxed 15 defect structures with PBEsol, and then, with r²SCAN, the best at each charge that the defect held. A relaxation stops, often at its first step in the second functional, once it is predicted to gain under 4 meV more in the first or 8 meV in the second, and that gain is counted. One that runs out of steps may have up to 50 meV left. The size correction (after Kumagai and Oba) uses a static permittivity of 10.4 to 10.8 by axis. Of two sites it is on the one that is lowest at a charge of +1, by 0.10 eV in PBEsol. Its other charges were started only there, and on another site its levels may differ.", "VASP then ran DD-RSH-CAM on three of the defect's structures and on the perfect cell, with the atoms held. Those are the states that were stable in r²SCAN or might become so, and the hybrid hasn't tested any other charge. The valence-band top is the perfect cell's highest level, moved by r²SCAN's step from its k-point to the true top, and the gap of 2.2 eV is DD-RSH-CAM's by our DFT code. DD-RSH-CAM's share of exact exchange falls from 100% at short range to 11% at long range, which is the inverse of the crystal's electronic permittivity, and is half way between at 0.4 Å.", "As the Fermi level rises through the gap, the defect's charge seems to go from +1 to 0, then −1. (+1/0) lies 1.05 eV above the valence-band top and 1.15 eV below the conduction-band bottom. (0/−1) lies 1.16 eV above the valence-band top and 1.04 eV below the conduction-band bottom.", "Counting from the valence-band top, the study from r²SCAN's energies, in HSE06's gap of 2.1 eV, has (+1/0) at 0.84 eV; (0/−1) at 1.10 eV. That puts (+1/0) 1.30 eV and (0/−1) 1.05 eV below HSE06's conduction-band bottom.", "At a charge of +1, its 2 nearest P (at first 2.17 to 2.22 Å away) move about 0.5 Å inwards, and its 2 nearest Cd (at first 2.60 Å away) move about 0.45 Å outwards. At a charge of 0, with one unpaired electron and 45% of the atoms' spin on one P, its 2 nearest P (at first 2.17 to 2.22 Å away) move by 0.1 to 0.4 Å inwards, and its 2 nearest Cd (at first 2.60 Å away) move about 0.25 Å outwards. At a charge of −1, its 2 nearest P (at first 2.17 to 2.22 Å away) move about 0.2 Å inwards, and its 2 nearest Cd (at first 2.60 Å away) move by up to 0.2 Å outwards and 0.5 Å inwards.", "The study in r²SCAN has these doubts, which the hybrid hasn't tested. A separate search, for the crystal's doping limits, found this defect lower, with a formation energy at the valence-band top of 7.24 eV at a charge of −3, though perhaps on another site. So a stable charge or a level may be missing or wrong here.", "The charge 0 is stable by only 0.05 eV, which is within this method's error, so it may not be stable at all."]}, "run_times": {"this_property": ["Our DFT code, r²SCAN DFPT permittivity and Born charges with their ground state (24 atoms, 32 k-points, further k-points of its own for the field's response): 54 s on 16 vCPUs (AMD EPYC).", "Our DFT code, RPA@r²SCAN dielectric matrix at one q-point with its ground state (24 atoms, 2 k-points, 2,340 empty bands, 100 eV screening cutoff): 1.9 min on 16 vCPUs (AMD EPYC).", "Our DFT code, DD-RSH-CAM single point (24 atoms, 18 k-points): 2.4 min on 16 vCPUs (AMD EPYC).", "Our DFT code, DD-RSH-CAM's screened stand-in single point with band energies (24 atoms, 18 k-points, bands at 4 k-points): 4.2 min on 16 vCPUs (AMD EPYC).", "Our DFT code, r²SCAN single point (24 atoms, 18 k-points): 18 s on 4 vCPUs (AMD EPYC).", "Our DFT code, HSE06 single point with band energies (24 atoms, 18 k-points, bands at 4 k-points): 2.9 min on 16 vCPUs (AMD EPYC).", "Our DFT code, r²SCAN single point with band energies (24 atoms, 36 k-points, bands at 4 k-points): 22 s on 4 vCPUs (AMD EPYC).", "Our DFT code, r²SCAN DFPT Γ-point phonons, permittivity and Born charges with their ground state (24 atoms, 32 k-points, further k-points of its own for the field's response): 2.2 min on 16 vCPUs (AMD EPYC).", "pydefect, finite-size charge corrections, 16 runs: 2 to 4 s each on 4 vCPUs, summing to 45 s.", "Its runs, timed or not, include those on the perfect crystal, and the semilocal search for the defect's structures."]}}